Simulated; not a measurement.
{"material": "amorphous Zr₆₀Y₄₀ oxide", "family": "amorphous high-κ oxides", "design": {"base": "Y", "second": "Zr", "second_percent": 60, "third": null, "third_percent": 0, "fourth": null, "fourth_percent": 0, "nitrogen": 0}, "nominal_atomic_percent": {"O": 64.29, "Y": 14.29, "Zr": 21.43}, "method": "The learned potential PET-MAD-S 1.6 cooled 6 melts of about 98 atoms (starting temperature 4100 to 4400 K) at 89 to 860 K/ps, with its pressure corrected to DFT's, to 45% of their starting temperature, and then to 300 K in a few ps. r²SCAN+rVV10 then relaxed each glass's atoms and volume at 0 K. Springs kept the hot anions from pairing. So fast a quench leaves more disorder than a real glass has, and the composition may really crystallise or unmix. VASP then calculated the cells in r²SCAN+rVV10 at one k-point, without spin. A cell counts as relaxed if no force is over 0.15 eV/Å. A learned potential proposes how the ions follow a strain or a field, and directions in which it slides are pinned. That can leave one cell's modulus a fifth too high. The moduli are Voigt's averages, an upper bound. Neighbours are counted within 1.32 times the cation's usual distance to its three nearest anions, and their means are over the cations. The mean bond length averages each kind of bond's median. The formation energy is from the elements' crystals and molecules, whose runs had their own cutoff and k-meshes, with no correction. The electrons' responses are plain r²SCAN's. The spectrum is of independent electrons on a finer mesh, with the empty bands raised by HSE06's shift. Tauc's line is fitted where α is 30,000 to 200,000 per cm, and no gap is given where it ends well below the cells' lowest transitions. The index is at 633 nm, from ε∞ in a finite field, with that spectrum's dispersion.", "check_against_measurements": {"summary": "Against measurements on dense films and bulk glasses of oxides and oxynitrides, this method's mean error, and its root-mean-square error in a change, were: density 1% low and 5% (45 cases); Young's modulus 18% low and 21% (29 cases); index 1% high and 3% (34 cases); dielectric constant κ 3% low and 37% (76 cases); Tauc gap 13% low and 23% (31 cases, and 1 with no value). Over amorphous materials of all sorts, they were 1% high and 2% for 50 bond lengths, and 1% high and 13% for 53 coordination numbers. No formation energy or thermal conductivity was compared.", "properties": {"density": {"bar": "met", "least_change_taken_as_resolved": "12%"}, "Young's modulus": {"bar": "missed, with an error in a change of 21% (23% among films), against a bar of 11% and 64% for predicting no change", "least_change_taken_as_resolved": "26%"}, "refractive index": {"bar": "missed, with an error in a change of 4.1% among films, against a bar of 3.5% and 19% for predicting no change", "least_change_taken_as_resolved": "7%"}, "dielectric constant κ": {"bar": "missed, with an error in a change of 37% (45% among films), against a bar of 15% and 90% for predicting no change", "least_change_taken_as_resolved": "57%"}, "Tauc gap": {"bar": "missed, with an error in a change of 23%, against a bar of 9% and 39% for predicting no change", "least_change_taken_as_resolved": "26%"}, "mean bond length": {"bar": "missed, with an error in a change of 2.7% among films, against a bar of 2% and 22% for predicting no change", "least_change_taken_as_resolved": "4%"}, "mean coordination number": {"bar": "missed, with an error in a change of 13% (15% among films), against a bar of 10% and 69% for predicting no change", "least_change_taken_as_resolved": "17%"}}}, "known_limit": "In the comparison with measurements, five of nine films with much La or Zr had a calculated κ of 1.6 to 1.8 times the measured one, though two of LaLuO₃ had a third too little. So a rise in κ that comes from adding either may not be real.", "density_g_per_cm3": {"mean": 5.392, "standard_error": 0.102, "cells": 6}, "youngs_modulus_gpa": {"mean": 128.245, "standard_error": 9.482, "cells": 6}, "refractive_index": {"mean": 2.107, "standard_error": 0.014, "cells": 4}, "static_dielectric_constant": {"mean": 21.242, "standard_error": 0.457, "cells": 4}, "tauc_gap_ev": {"mean": 5.171, "standard_error": 0.065, "cells": 4}, "mean_coordination": {"mean": 6.495, "standard_error": 0.127, "cells": 6}, "mean_bond_length_angstrom": {"mean": 2.203, "standard_error": 0.008, "cells": 6}, "formation_energy_ev_per_atom": {"mean": -3.746, "standard_error": 0.011, "cells": 6}, "reuss_lower_bound_on_youngs_modulus_gpa": 116.043, "neighbours": {"O": {"Y": {"number": 1.516, "median_distance_angstrom": 2.319}, "Zr": {"number": 2.093, "median_distance_angstrom": 2.119}}, "Y": {"O": {"number": 6.821, "median_distance_angstrom": 2.319}}, "Zr": {"O": {"number": 6.278, "median_distance_angstrom": 2.119}}}, "spectrum": {"note": "Near and below the gap it includes the defect states that so fast a quench leaves.", "photon_energy_ev": [4.2, 4.7, 5.2, 5.7, 6.2, 6.7, 7.2, 7.7, 8.2], "epsilon_2": [0.0, 0.0, 0.043, 0.448, 1.555, 3.06, 4.486, 5.144, 5.479]}, "notes_on_the_results": {"remarks": ["3 of the 6 melts showed Bragg peaks at first, and ended amorphous only when cooled again, faster.", "HSE06's highest filled and lowest empty levels at Γ, which may be a defect's, lie 5.32, 5.17, 5.21, 4.95 eV apart in the cells. It puts the six levels on each side of the gap 1.11 eV further apart, on average, than r²SCAN does.", "Tauc's line is fitted to the cells' mean r²SCAN spectrum of independent electrons, raised by that much, where α is 30,000 to 200,000 cm⁻¹. α first reaches 10,000 cm⁻¹ at 5.35 eV and 100,000 cm⁻¹ at 5.95 eV.", "The cells' own indices are 2.122, 2.093, 2.076, 2.136, and those cells' mean density is 5.380 g/cm³."]}, "run_times": ["melt and quench on the learned potential PET-MAD-S 1.6 (with VASP's single points, to correct its pressure), 6 runs (98 atoms): 5,860 to 13,284 s each on 4 vCPUs (AMD EPYC).", "r²SCAN+rVV10 relaxation in VASP, 6 runs (98 atoms): 286 to 1,058 s each on 16 vCPUs (AMD EPYC, Intel Xeon).", "r²SCAN response to a field in VASP, 4 runs (98 atoms): 1,063 to 2,286 s each on 16 vCPUs (AMD EPYC, Intel Xeon).", "r²SCAN+rVV10 force constants in VASP, 4 runs (98 atoms): 606 to 839 s each on 16 vCPUs (AMD EPYC, Intel Xeon).", "r²SCAN+rVV10 elastic constants in VASP, 6 runs (98 atoms): 1,017 to 1,591 s each on 16 vCPUs (AMD EPYC).", "HSE06 levels in VASP, 4 runs (98 atoms): 297 to 409 s each on 16 vCPUs (AMD EPYC).", "r²SCAN optical spectrum in VASP, 4 runs (98 atoms): 607 to 1,400 s each on 16 vCPUs (AMD EPYC, Intel Xeon)."]}